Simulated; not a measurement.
{"formula": "LiBiAs2O7", "space_group": "C2", "property": "band gap", "method": {"name": "HSE06, without phonons or spin–orbit coupling, but for the values that name the coupling", "program": "dft", "known_error": "In our tests on 56 compounds of Tl, Pb or Bi, HSE06 without spin–orbit coupling missed the measured gap by 0.5 eV on average, and was usually too wide."}, "notes": ["HSE06's band edges were sought on its k-mesh, at points where the ground state's bands lie at or near their edges, and where its own levels pointed to a narrower gap. So a place that symmetry doesn't fix is usually taken from those bands, and is only rough.", "The change that spin–orbit coupling makes to the gap is from HSE06 made self-consistent with it.", "In our tests on 16 gaps under 4 eV, HSE06 with the coupling was 0.2 eV narrower than measured on average, and it can be 1 eV narrower in an ionic crystal.", "Coordinates of k are in the reciprocal axes of the conventional cell."], "structure": {"cell": {"a": 6.845, "b": 8.982, "c": 4.835, "beta": 99}, "sites": [["Li", "2a", 0, 0, 0], ["Bi", "2a", 0, 0.611, 0], ["As", "4c", 0.2326, 0.3191, 0.4157], ["O", "2b", 0, 0.3705, 0.5], ["O", "4c", 0.1212, 0.8072, 0.2721], ["O", "4c", 0.2206, 0.1614, 0.2292], ["O", "4c", 0.2254, 0.9703, 0.7669]], "relaxed_in": "r²SCAN", "starting_structure": "a calculated one from the Alexandria database"}, "values": {"band_gap_eV": 4.44, "gap_type": "indirect", "valence_top_at": "near k = (0.62, 0, 0.21)", "conduction_bottom_at": "zone-boundary point k = (0, 0, 0.5)", "least_direct_gap_eV": 4.54, "least_direct_gap_at": "zone-boundary point k = (0, 0, 0.5)", "band_gap_with_spin_orbit_eV": 3.92, "least_direct_gap_with_spin_orbit_eV": 4.04}, "ground_state": {"method": "r²SCAN", "program": "dft", "energy_above_hull_meV_per_atom": 44, "band_gap_eV": 3.58, "band_gap_with_spin_orbit_eV": 3.12, "magnetic_order": "none"}, "run_times": {"this_property": ["HSE06 single point with band energies, 2 runs (11 atoms): 19 s (24 k-points, bands at 3 k-points) and 25 s (36 k-points, bands at 6 k-points) on 16 vCPUs (Intel Xeon).", "HSE06+SOC single point with band energies (11 atoms, 24 k-points, bands at 3 k-points): 1.8 min on 16 vCPUs (Intel Xeon).", "Together these used 40 vCPU-minutes."]}}